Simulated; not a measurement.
{"formula": "Rb4SiS4", "space_group": "P4_2/nmc", "property": "relaxed structure and formation energy", "method": {"name": "r²SCAN+rVV10", "program": "dft"}, "notes": ["A learned potential took the relaxation's first steps, and DFT finished it. No distortion of lower symmetry was looked for, except any that an order of spins or orbitals brings, so the crystal may be unstable against one.", "The hull is built from a list of measured and predicted phases of these elements, in the same method. Most of those were relaxed by a learned potential and then loosely by DFT, which in a few left the potential's cell as it was.", "The formation energy is relative to bcc Rb, diamond Si and orthorhombic S₈.", "The gap in r²SCAN+rVV10 is typically 20 to 30% too narrow, by our tests."], "structure": {"origin_choice": 2, "cell": {"a": 9.015, "c": 6.859}, "sites": [["Rb", "8g", 0.25, 0.0285, 0.5992], ["Si", "2a", 0.75, 0.25, 0.75], ["S", "8g", 0.25, 0.552, 0.0767]], "relaxed_in": "r²SCAN+rVV10", "before_relaxation": {"source": "a calculated one from the Alexandria database", "space_group": "P4_2/nmc", "origin_choice": 2, "cell": {"a": 9.164, "c": 7.021}, "sites": [["Rb", "8g", 0.25, 0.0255, 0.5979], ["Si", "2a", 0.75, 0.25, 0.75], ["S", "8g", 0.25, 0.554, 0.0785]]}}, "values": {"formation_energy_eV_per_atom": -1.361, "energy_above_hull_meV_per_atom": 20, "cohesive_energy_eV_per_atom": 3.63, "band_gap_eV": 3.21, "gap_is_direct": true, "least_direct_gap_eV": 3.21, "density_g_per_cm3": 2.97, "volume_Å3_per_atom": 30.97, "magnetic_order": "none", "dimensions_of_bonding": 3, "is_polar": false, "nearest_neighbours_Å": {"Si–S": 2.14, "Rb–S": 3.31}, "neighbours": {"Rb": "6 S at 3.31 to 3.66 Å and 1 Si at 3.47 Å", "Si": "4 S at 2.14 Å [SiS₄ tetrahedron]", "S": "1 Si at 2.14 Å and 6 Rb at 3.31 to 3.66 Å"}, "shortest_distances_of_other_pairs_Å": {"Rb–Rb": 3.99}, "lowest_mixture_of_other_formulas": [{"formula": "Rb3SiS3", "space_group": "C2/m", "share_of_atoms": 0.778, "formation_energy_eV_per_atom": -1.344, "structure_is_by_analogy": true}, {"formula": "Rb2S2", "space_group": "P-62m", "share_of_atoms": 0.222, "formation_energy_eV_per_atom": -1.103, "structure_is_from": "the Materials Project"}], "energy_above_that_mixture_meV_per_atom": -70}, "notes_on_the_results": {"notes": ["The crystal lies 20 meV per atom above another structure of this formula, one built by analogy with a form of Rb₄SnS₄, in space group P-43n. That structure has a formation energy of −1.381 eV per atom and 31.1 Å³ per atom, and is listed with 72 atoms in its primitive cell. On its own mesh of k-points, that structure's gap is 3.4 eV in r²SCAN+rVV10.", "The relaxed crystal is itself among the listed phases, one from Alexandria.", "No moments survive from a start with parallel spins.", "The band gap is direct, at Γ."], "on_the_method": {"known_error": "On compounds with a large volume per atom in our tests, it missed measured formation enthalpies by 0.06 eV per atom and volumes by 1.7% on average. Its competing phases and elements may have used any of our builds. Put on one zero, their energies agreed within 0.13 meV per atom in nine of ten, but about one magnetic run in fifty ended in another state."}}, "run_times": {"relaxation_and_ground_state": ["The learned potential PET-MAD, first guess at the structure, which DFT may not use (18 atoms): 11 s on 4 vCPUs (AMD EPYC).", "r²SCAN+rVV10 single point, 2 runs (18 atoms): 21 s (72 k-points) and 25 s (16 k-points, spin-polarised) on 4 vCPUs (Intel Xeon).", "r²SCAN+rVV10 relaxation (18 atoms, 16 k-points, 5 steps): 7 s on 16 vCPUs (AMD EPYC).", "r²SCAN+rVV10 single point with band energies (18 atoms, 16 k-points, bands at 27 k-points): 11 s on 16 vCPUs (Intel Xeon).", "r²SCAN+rVV10 single point with band energies (18 atoms, 16 k-points, bands at 3 k-points): 14 s on 4 vCPUs (Intel Xeon).", "Together these used 9.5 vCPU-minutes."]}}